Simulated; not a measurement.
{"formula": "AgCuS", "space_group": "Pnma", "property": "self-trapping of a carrier as a small polaron", "of": {"carrier": "electron"}, "method": {"name": "r²SCAN supercell at one k-point, searched from several distortions in PBEsol, with the carrier's self-interaction avoided by taking its energy from an orbital of the distorted, neutral cell and its forces from a run with a twentieth of it", "program": "VASP 6.6.1, with our DFT code for the permittivities", "known_error": "In 34 cases in oxides and halides, of which only three were free holes, it agreed with measurement on whether a carrier traps itself."}, "notes": ["A starting distortion around a single atom was calculated for Ag and Cu, and for no other element.", "The remaining notes are on the crystal's structure and ground state.", "A measured crystal that otherwise matches it is reported with a distortion to a lower symmetry, which the calculated one lacks.", "r²SCAN puts Cu's and Ag's filled d levels too high, so such a compound's gap is typically 0.6 to 1.1 eV too narrow, and can close."], "structure": {"cell": {"a": 8.156, "b": 3.98, "c": 6.577}, "sites": [["Ag", "4c", 0.0127, 0.25, 0.1787], ["Cu", "4c", 0.24, 0.25, 0.8015], ["S", "4c", 0.2268, 0.25, 0.4519]], "relaxed_in": "r²SCAN", "starting_structure": "a measured one from the Crystallography Open Database"}, "values": {"trapping_energy_eV": 0.0}, "ground_state": {"method": "r²SCAN", "program": "our DFT code", "energy_above_hull_meV_per_atom": 17, "magnetic_order": "none"}, "notes_on_the_results": {"notes": ["The supercell has 48 atoms, and its images lie 10.3 Å apart. In that cell, at one mean-value k-point, away from Γ, VASP relaxed three starting distortions with PBEsol, in which none bound the electron, and then the likeliest of them with r²SCAN. In r²SCAN, at that k-point, the undistorted cell's lowest empty orbital is 38% on S, 35% on Cu and 27% on Ag, counting only what lies within spheres about the atoms, which would miss much of it if it is s-like.", "No self-trapped electron was found. From the likeliest starting structure it spread too far to count as localised in both functionals, even when the forces that it exerts on the atoms were artificially increased. So the trapping energy is given as 0. A large polaron, wider than the cell, isn't ruled out.", "The remaining notes are on the crystal's structure and ground state.", "The crystal's relaxation began in space group Pmc2_1 with 12 atoms in the primitive cell, and ended within 0.03 Å of the higher symmetry of space group Pnma."]}, "run_times": {"this_property": ["Our DFT code, r²SCAN single point (12 atoms, 54 k-points): 10 s on 4 vCPUs (AMD EPYC).", "Our DFT code, r²SCAN DFPT Γ-point phonons, permittivity and Born charges with their ground state (12 atoms, 200 k-points, further k-points of its own for the field's response): 2.1 min on 16 vCPUs (AMD EPYC)."]}}